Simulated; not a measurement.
{"material": "amorphous Si₇₆Y₁₃Al₁₁ oxide", "family": "silicate glasses and oxynitrides", "design": {"base": "Si", "second": "Al", "second_percent": 11, "third": "Y", "third_percent": 13, "fourth": null, "fourth_percent": 0, "nitrogen": 0}, "nominal_atomic_percent": {"Al": 3.82, "O": 65.28, "Si": 26.39, "Y": 4.51}, "method": "One cell of this glass, which learned potentials quenched from the melt and DFT then relaxed. One cell's values scatter about the glass's. Springs kept the hot anions from pairing. So fast a quench leaves more disorder than a real glass has, and the composition may really crystallise or unmix. VASP then calculated the cells in r²SCAN+rVV10 at one k-point, without spin. A cell counts as relaxed if no force is over 0.15 eV/Å. A learned potential proposes how the ions follow a strain or a field, and directions in which it slides are pinned. That can leave one cell's modulus a fifth too high. The moduli are Voigt's averages, an upper bound. Neighbours are counted within 1.32 times the cation's usual distance to its three nearest anions, and their means are over the cations. The mean bond length averages each kind of bond's median. The formation energy is from the elements' crystals and molecules, whose runs had their own cutoff and k-meshes, with no correction. The electrons' responses are plain r²SCAN's. The spectrum is of independent electrons on a finer mesh, with the empty bands raised by HSE06's shift. Tauc's line is fitted where α is 30,000 to 200,000 per cm, and no gap is given where it ends well below the cells' lowest transitions. The index is at 633 nm, from ε∞ in a finite field, with that spectrum's dispersion.", "check_against_measurements": {"summary": "Against measurements on dense films and bulk glasses of oxides and oxynitrides, this method's mean error, and its root-mean-square error in a change, were: density 1% low and 5% (45 cases); Young's modulus 18% low and 21% (29 cases); index 1% high and 3% (34 cases); dielectric constant κ 3% low and 37% (76 cases); Tauc gap 13% low and 23% (31 cases, and 1 with no value). Over amorphous materials of all sorts, they were 1% high and 2% for 50 bond lengths, and 1% high and 13% for 53 coordination numbers. No formation energy or thermal conductivity was compared.", "properties": {"density": {"bar": "met", "least_change_taken_as_resolved": "12%"}, "Young's modulus": {"bar": "missed, with an error in a change of 21% (23% among films), against a bar of 11% and 64% for predicting no change", "least_change_taken_as_resolved": "26%"}, "refractive index": {"bar": "missed, with an error in a change of 4.1% among films, against a bar of 3.5% and 19% for predicting no change", "least_change_taken_as_resolved": "7%"}, "dielectric constant κ": {"bar": "missed, with an error in a change of 37% (45% among films), against a bar of 15% and 90% for predicting no change", "least_change_taken_as_resolved": "45%"}, "Tauc gap": {"bar": "missed, with an error in a change of 23%, against a bar of 9% and 39% for predicting no change", "least_change_taken_as_resolved": "26%"}, "mean bond length": {"bar": "missed, with an error in a change of 2.7% among films, against a bar of 2% and 22% for predicting no change", "least_change_taken_as_resolved": "4%"}, "mean coordination number": {"bar": "missed, with an error in a change of 13% (15% among films), against a bar of 10% and 69% for predicting no change", "least_change_taken_as_resolved": "17%"}}}, "atoms_in_the_cell": {"Al": 4, "O": 64, "Si": 26, "Y": 4}, "density_g_per_cm3": 2.625, "youngs_modulus_gpa": 70.402, "mean_coordination": 4.294, "mean_bond_length_angstrom": 1.757, "formation_energy_ev_per_atom": -3.06, "static_dielectric_constant": 5.437, "refractive_index": 1.542, "tauc_gap_ev": 6.307, "bulk_modulus_gpa": 49.42, "shear_modulus_gpa": 27.88, "electronic_dielectric_constant": 2.346, "hse06_gap_between_levels_at_gamma_ev": 5.813, "failures": [], "structure_from_the_learned_potential": {"cubic_cell_side_angstrom": 11.226, "positions_angstrom": {"Al": [[4.158, 8.445, 9.372], [5.775, 2.896, 10.083], [8.439, 6.958, 1.118], [10.368, 2.062, 7.026]], "O": [[7.193, 5.782, 0.008], [6.705, 4.143, 5.446], [2.81, 7.731, 10.116], [4.612, 1.687, 9.722], [2.124, 2.777, 0.107], [9.335, 9.437, 4.086], [7.87, 10.467, 9.159], [6.691, 1.011, 7.51], [4.561, 10.126, 9.959], [7.312, 1.755, 9.812], [7.811, 2.56, 3.642], [10.216, 5.875, 8.975], [4.678, 6.008, 0.881], [5.456, 4.635, 9.846], [2.507, 0.496, 8.954], [1.851, 5.269, 10.533], [1.084, 1.14, 1.895], [6.29, 2.764, 0.544], [3.387, 2.089, 2.4], [3.89, 8.522, 5.09], [8.757, 2.23, 0.871], [9.68, 7.918, 1.935], [0.704, 4.367, 1.543], [6.505, 5.979, 7.306], [6.926, 8.481, 4.742], [4.634, 4.038, 6.964], [9.617, 5.467, 1.203], [9.31, 1.143, 8.001], [5.152, 10.485, 6.208], [7.102, 8.231, 1.188], [3.214, 3.312, 4.84], [4.759, 6.003, 5.269], [5.408, 3.426, 3.338], [7.546, 6.013, 2.598], [0.448, 8.301, 3.75], [10.772, 3.533, 7.788], [11.016, 10.176, 2.195], [5.552, 7.385, 9.948], [8.556, 4.041, 9.224], [3.199, 4.675, 2.601], [10.013, 1.113, 3.19], [9.848, 2.396, 5.426], [3.99, 8.606, 7.682], [2.239, 3.092, 7.551], [11.152, 5.793, 3.632], [2.486, 10.3, 6.282], [2.171, 6.842, 1.3], [2.103, 6.531, 4.917], [4.001, 7.072, 3.101], [0.921, 0.108, 4.353], [11.033, 7.174, 6.017], [8.882, 7.581, 10.369], [10.998, 3.682, 10.378], [5.891, 1.547, 5.116], [3.146, 0.417, 0.328], [11.143, 9.821, 6.338], [8.85, 8.615, 6.532], [0.843, 0.985, 6.885], [7.688, 10.849, 5.549], [9.84, 3.74, 3.049], [0.294, 7.421, 10.769], [3.6, 1.437, 6.656], [10.642, 8.327, 8.425], [6.981, 0.1, 0.683]], "Si": [[10.659, 4.958, 2.336], [7.888, 0.725, 8.59], [3.44, 6.095, 1.913], [10.427, 8.459, 6.832], [3.62, 7.0, 4.717], [3.771, 0.368, 10.045], [5.689, 5.104, 6.3], [1.084, 4.013, 0.005], [3.477, 3.067, 6.433], [10.36, 8.897, 2.94], [9.444, 2.417, 3.905], [10.343, 7.361, 9.69], [3.906, 9.501, 6.38], [6.461, 2.893, 4.466], [10.15, 4.187, 9.092], [0.152, 0.329, 2.91], [0.546, 6.933, 4.585], [5.624, 5.951, 10.8], [2.437, 1.597, 1.178], [6.341, 0.328, 6.104], [1.791, 6.851, 10.927], [7.458, 1.558, 0.291], [2.294, 1.438, 7.666], [3.779, 3.345, 3.31], [1.037, 10.841, 5.87], [8.171, 9.327, 5.207]], "Y": [[6.278, 7.563, 3.016], [7.791, 5.967, 8.975], [7.824, 4.068, 1.641], [6.847, 9.566, 10.767]]}}, "structure_relaxed_by_dft": {"cubic_cell_side_angstrom": 11.194, "positions_angstrom": {"Al": [[4.153, 8.404, 9.352], [5.805, 2.848, 10.046], [8.356, 6.914, 1.176], [10.375, 2.06, 7.003]], "O": [[7.17, 5.756, 0.043], [6.683, 4.099, 5.451], [2.79, 7.713, 10.096], [4.642, 1.644, 9.674], [2.125, 2.778, 0.088], [9.331, 9.448, 4.096], [7.784, 10.421, 9.009], [6.722, 1.134, 7.446], [4.574, 10.068, 9.939], [7.346, 1.742, 9.781], [7.77, 2.534, 3.629], [10.158, 5.876, 8.992], [4.614, 5.928, 0.853], [5.488, 4.587, 9.811], [2.513, 0.459, 8.936], [1.797, 5.267, 10.487], [1.059, 1.137, 1.843], [6.295, 2.691, 0.549], [3.353, 2.081, 2.409], [3.943, 8.503, 5.061], [8.786, 2.27, 0.867], [9.598, 7.894, 1.958], [0.673, 4.331, 1.526], [6.497, 6.007, 7.252], [6.919, 8.48, 4.766], [4.605, 4.07, 6.96], [9.558, 5.456, 1.214], [9.347, 1.133, 8.006], [5.177, 10.459, 6.275], [7.017, 8.18, 1.216], [3.173, 3.315, 4.854], [4.766, 5.977, 5.21], [5.367, 3.438, 3.332], [7.485, 5.982, 2.64], [0.443, 8.273, 3.733], [10.747, 3.565, 7.725], [10.974, 10.135, 2.16], [5.535, 7.326, 9.912], [8.503, 4.033, 9.127], [3.139, 4.664, 2.617], [9.969, 1.107, 3.154], [9.814, 2.351, 5.412], [3.954, 8.56, 7.662], [2.235, 3.079, 7.587], [11.135, 5.765, 3.627], [2.517, 10.288, 6.215], [2.126, 6.821, 1.304], [2.103, 6.531, 4.929], [3.967, 7.055, 3.074], [0.915, 0.119, 4.312], [10.993, 7.151, 6.009], [8.802, 7.629, 10.32], [10.942, 3.648, 10.321], [5.827, 1.52, 5.062], [3.165, 0.416, 0.334], [11.149, 9.794, 6.319], [8.837, 8.624, 6.539], [0.867, 0.989, 6.853], [7.686, 10.861, 5.539], [9.79, 3.738, 3.069], [0.255, 7.432, 10.771], [3.617, 1.447, 6.654], [10.639, 8.317, 8.415], [7.119, 0.044, 0.636]], "Si": [[10.613, 4.937, 2.335], [7.89, 0.739, 8.53], [3.398, 6.066, 1.904], [10.413, 8.449, 6.824], [3.617, 6.986, 4.697], [3.79, 0.336, 10.02], [5.679, 5.099, 6.272], [1.055, 3.991, 11.179], [3.456, 3.082, 6.448], [10.318, 8.875, 2.936], [9.403, 2.397, 3.893], [10.281, 7.375, 9.68], [3.924, 9.471, 6.366], [6.417, 2.871, 4.445], [10.103, 4.186, 9.039], [0.14, 0.326, 2.87], [0.544, 6.911, 4.58], [5.601, 5.903, 10.777], [2.43, 1.596, 1.161], [6.33, 0.359, 6.094], [1.751, 6.845, 10.9], [7.517, 1.536, 0.284], [2.31, 1.421, 7.662], [3.735, 3.34, 3.321], [1.059, 10.819, 5.829], [8.165, 9.335, 5.216]], "Y": [[6.231, 7.553, 3.073], [7.729, 5.962, 8.948], [7.769, 4.046, 1.668], [6.932, 9.474, 10.702]]}}, "run_times": ["melt and quench on the learned potential PET-MAD-S 1.6 (with VASP's single points, to correct its pressure), 6 runs (98 atoms): 6,887 to 7,353 s each on 4 vCPUs (AMD EPYC).", "r²SCAN+rVV10 relaxation in VASP, 6 runs (98 atoms): 366 to 889 s each on 16 vCPUs (AMD EPYC).", "r²SCAN response to a field in VASP, 4 runs (98 atoms): 1,442 to 2,403 s each on 16 vCPUs (AMD EPYC).", "r²SCAN+rVV10 force constants in VASP, 4 runs (98 atoms): 547 to 620 s each on 16 vCPUs (AMD EPYC, Intel Xeon).", "r²SCAN+rVV10 elastic constants in VASP, 6 runs (98 atoms): 605 to 1,158 s each on 16 vCPUs (AMD EPYC, Intel Xeon).", "HSE06 levels in VASP, 4 runs (98 atoms): 121 to 241 s each on 16 vCPUs (AMD EPYC).", "r²SCAN optical spectrum in VASP, 4 runs (98 atoms): 551 to 676 s each on 16 vCPUs (AMD EPYC).", "r²SCAN response to a field in VASP (again, by damped steps, as the Born charges had missed their sum rule) (98 atoms): 1,093 s on 16 vCPUs (Intel Xeon)."]}